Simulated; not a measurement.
{"formula": "Sc0.5In1.5Si2O7", "space_group": "C2/m", "property": "random alloy", "of": {"alloy": "(Sc1-xInx)2Si2O7", "x": 0.75}, "method": {"name": "r²SCAN on a special quasirandom cell of 110 atoms, at 0 K and without the entropy of mixing; the gap is HSE06's without spin–orbit coupling, self-consistent on one k-point, plus what a dense mesh adds in the end members, and with degenerate band edges averaged", "program": "The DFT code, and icet 4.0 for the arrangement", "known_error": "In our tests on crystals other than halides to which it gave 4 to 6 eV, HSE06 missed 14 measured band gaps by 0.4 eV on average, nearly always too narrow, and 28 edges of absorption by as much, either way; in 15 alloys, mostly of tetrahedral semiconductors, its bowing was 0.2 eV off on average."}, "notes": ["In our tests two codes' mixing energies differed by up to 1.3 meV per atom, which here would be 0.04 eV in the interaction parameter.", "The distances are means over each shared site's 6 nearest atoms.", "Our list of phases has no other structure of this formula, so none was compared."], "structure": {"cell": {"a": 6.619, "b": 8.6, "c": 4.706, "beta": 102.81}, "sites": [[{"Sc": 0.25, "In": 0.75}, "4g", 0, 0.3083, 0], ["Si", "4i", 0.221, 0, 0.4096], ["O", "2c", 0, 0, 0.5], ["O", "4i", 0.3906, 0, 0.7178], ["O", "8j", 0.2351, 0.1562, 0.2171]], "relaxed_in": "r²SCAN", "starting_structure": "one between the relaxed Sc2Si2O7 and In2Si2O7, both begun in the structure of Sc2Si2O7, which is a measured one from the Crystallography Open Database"}, "values": {"band_gap_eV": 5.12, "band_gap_with_spin_orbit_eV": 5.12, "gap_type": "direct", "valence_top_at": "Γ", "conduction_bottom_at": "Γ", "bowing_at_this_x_eV": 0.89, "end_members_gaps_in_this_structure_eV": {"Sc2Si2O7": 6.39, "In2Si2O7": 4.72}, "mixing_energy_meV_per_atom": 1.5, "interaction_parameter_eV_per_shared_site": 0.045, "formation_energy_eV_per_atom": -2.742, "density_g_per_cm3": 4.61, "volume_Å3_per_atom": 11.87, "volume_above_vegards_law_percent": 0.1, "mean_nearest_neighbour_distances_Å": {"Sc–O": 2.13, "In–O": 2.18}}, "ground_state": {"method": "r²SCAN", "program": "dft", "energy_above_hull_meV_per_atom": 2}, "notes_on_the_results": {"notes": ["The bowing is of the gap at Γ, which is 6.79 eV in Sc2Si2O7 and 4.79 in In2Si2O7.", "The structure is the supercell's average, in Sc2Si2O7's symmetry, and the atoms lie up to 0.06 Å from its sites. A learned potential took the relaxation's first steps, and DFT finished it.", "The formation energy is relative to tetragonal In, hcp Sc (ferromagnetic in r²SCAN, unlike the real metal; the moments lower it by about 40 meV per atom), diamond Si and O₂ molecules."]}, "run_times": {"this_property": ["r²SCAN single point, 7 runs (11 atoms): from 7 s (80 k-points, spin-polarised) to 17 s (288 k-points) on 4 vCPUs, summing to 83 s.", "r²SCAN relaxation, 4 runs (11 atoms): from 7 s (48 k-points, 2 steps) to 13 s (60 k-points, 7 steps) on 4 vCPUs, summing to 41 s.", "r²SCAN relaxation (110 atoms, 2×2×2 k-mesh, 4 steps): 48 s on 16 vCPUs (AMD EPYC).", "r²SCAN single point with band energies, 5 runs (11 atoms): from 3 s (80 k-points, bands at 11 k-points) to 14 s (80 k-points, bands at 145 k-points) on 4 vCPUs, summing to 42 s.", "r²SCAN single point with band energies, 2 runs: 6 s (11 atoms, 80 k-points, bands at 148 k-points) and 26 s (110 atoms, 1 k-point, bands at 8 k-points) on 16 vCPUs (AMD EPYC).", "The learned potential PET-MAD, first guess at the structure, which DFT may not use (11 atoms): 16 s on 4 vCPUs (AMD EPYC).", "The learned potential PET-MAD, relaxations of the shaken end members, with the choice of their supercell (110 atoms): 80 s on 4 vCPUs (AMD EPYC).", "HSE06 single point with band energies, 4 runs (11 atoms, bands at 6 k-points): from 10 s (48 k-points) to 16 s (10 k-points) on 16 vCPUs (AMD EPYC), summing to 53 s.", "icet and the learned potential PET-MAD, search for a special quasirandom structure, and its relaxation to start DFT from (110 atoms): 64 s on 4 vCPUs (AMD EPYC).", "r²SCAN+SOC single point with band energies, 2 runs (11 atoms, 10 k-points, bands at 6 k-points): 13 to 14 s each on 4 vCPUs (AMD EPYC).", "HSE06 single point with unfolded bands (110 atoms, 1 k-point, bands at 6 k-points): 25 min on 16 vCPUs (AMD EPYC).", "Together these used 7.6 vCPU-hours.", "Its runs, timed or not, include those on its pure end members."]}}